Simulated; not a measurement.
{"material": "amorphous As₄₇Se₅₃", "family": "infrared chalcogenide glasses", "design": {"base": "As", "second": "Se", "second_percent": 53, "third": null, "third_percent": 0, "fourth": null, "fourth_percent": 0}, "nominal_atomic_percent": {"As": 47.0, "Se": 53.0}, "method": "One cell of this glass, which learned potentials quenched from the melt and DFT then relaxed. One cell's values scatter about the glass's. The melts were cooled under a load, which was chosen to bring six trial glasses near their measured densities. So fast a quench leaves more disorder than a real glass has, and the composition may really crystallise or unmix. VASP then calculated the cells in r²SCAN+rVV10 at one k-point, without spin. A cell counts as relaxed if no force is over 0.15 eV/Å. A learned potential proposes how the ions follow a strain or a field, and directions in which it slides are pinned. That can leave one cell's modulus a fifth too high. The moduli are Voigt's averages, an upper bound. Neighbours are counted within 0.4 Å of the sum of their covalent radii but not across four-membered rings, and their means are over the atoms. The mean bond length averages each kind of bond's median. The formation energy is from the elements' crystals and molecules, whose runs had their own cutoff and k-meshes, with no correction. The electrons' responses are plain r²SCAN's. The spectrum is of independent electrons on a finer mesh, with the empty bands raised by HSE06's shift. Tauc's line is fitted where α is 100,000 to 400,000 per cm. The index is at 1550 nm, from that spectrum alone. The index leaves out the defects' absorption, below the Tauc gap or under 0.25 eV in r²SCAN. A nearly gapless cell's index can be a fifth from the others'.", "check_against_measurements": {"summary": "Against measurements on chalcogenide films and glasses, this method's mean error, and its root-mean-square error in a change, were: density 3% low and 4% (32 cases, and 1 with no value); Young's modulus 14% low and 20% (32 cases); index 7% high and 11% (18 cases); dielectric constant κ 4% high and 24% (8 cases, and 2 with no value); Tauc gap 22% low and 29% (27 cases). Over amorphous materials of all sorts, they were 1% high and 2% for 50 bond lengths, and 1% high and 13% for 53 coordination numbers. Between like materials the Tauc gap did no better than predicting no change. There were too few cases to judge dielectric constant κ. No formation energy or thermal conductivity was compared.", "properties": {"density": {"bar": "met", "least_change_taken_as_resolved": "10%"}, "Young's modulus": {"bar": "missed, with an error in a change of 20%, against a bar of 13% and 44% for predicting no change", "least_change_taken_as_resolved": "22%"}, "refractive index": {"bar": "missed, with an error in a change of 11%, against a bar of 3.5% and 22% for predicting no change", "least_change_taken_as_resolved": "13%"}, "mean bond length": {"bar": "missed, with an error in a change of 2.7% among films, against a bar of 2% and 22% for predicting no change", "least_change_taken_as_resolved": "4%"}, "mean coordination number": {"bar": "missed, with an error in a change of 13% (15% among films), against a bar of 10% and 69% for predicting no change", "least_change_taken_as_resolved": "17%"}}, "failed": {"Tauc gap, between like materials": "an error in a change of 29%, against a bar of 9% and 24% for predicting no change"}}, "atoms_in_the_cell": {"As": 46, "Se": 52}, "density_g_per_cm3": 4.487, "youngs_modulus_gpa": 15.359, "mean_coordination": 2.449, "mean_bond_length_angstrom": 2.433, "formation_energy_ev_per_atom": -0.019, "static_dielectric_constant": 13.004, "refractive_index": 3.009, "tauc_gap_ev": 1.316, "bulk_modulus_gpa": 13.548, "shear_modulus_gpa": 5.858, "electronic_dielectric_constant": 8.665, "hse06_gap_between_levels_at_gamma_ev": 1.131, "failures": [], "structure_from_the_learned_potential": {"cubic_cell_side_angstrom": 14.053, "positions_angstrom": {"As": [[2.707, 13.759, 13.766], [3.974, 11.934, 7.578], [1.576, 10.662, 9.222], [2.414, 8.265, 9.4], [6.02, 0.561, 1.496], [2.587, 3.54, 11.456], [4.056, 7.989, 1.977], [9.45, 9.619, 6.014], [11.824, 11.969, 1.064], [4.665, 11.339, 1.234], [10.521, 1.804, 12.081], [12.553, 10.129, 4.226], [1.725, 7.212, 1.572], [9.474, 13.629, 9.615], [12.693, 5.172, 5.108], [8.078, 2.158, 5.113], [7.421, 12.729, 8.427], [8.622, 6.937, 12.798], [9.278, 5.47, 3.381], [0.444, 0.225, 0.659], [8.249, 12.863, 13.477], [6.542, 3.536, 11.722], [0.841, 1.784, 11.25], [4.55, 10.532, 10.818], [6.84, 7.738, 11.245], [5.678, 3.786, 2.442], [3.392, 4.504, 3.138], [7.76, 4.751, 13.495], [1.816, 9.191, 5.905], [8.937, 1.784, 8.504], [0.641, 2.415, 3.838], [6.064, 9.4, 5.939], [4.588, 4.771, 8.79], [0.443, 3.008, 7.619], [9.13, 13.596, 2.888], [9.3, 12.066, 6.342], [10.098, 7.807, 9.902], [12.055, 7.271, 11.754], [6.353, 9.837, 12.463], [7.458, 4.314, 6.352], [13.524, 0.793, 6.931], [5.895, 6.108, 0.356], [12.76, 8.45, 1.159], [11.761, 4.661, 10.625], [13.555, 8.194, 10.013], [13.95, 5.926, 13.056]], "Se": [[11.509, 9.107, 13.184], [3.845, 6.722, 4.009], [13.848, 10.406, 10.815], [4.75, 9.006, 8.959], [8.251, 11.703, 1.574], [4.301, 13.315, 2.557], [10.899, 4.072, 12.821], [12.377, 3.035, 4.042], [5.098, 3.89, 6.557], [10.383, 5.767, 5.483], [8.102, 1.667, 11.698], [5.208, 12.633, 9.766], [7.17, 5.822, 4.472], [13.693, 11.432, 2.528], [7.787, 9.639, 4.248], [8.347, 11.035, 11.896], [1.124, 5.138, 10.508], [3.243, 0.03, 6.864], [1.896, 7.232, 7.338], [0.139, 8.301, 4.418], [1.323, 7.842, 13.328], [1.728, 3.531, 5.679], [2.016, 13.75, 11.48], [3.735, 10.041, 3.147], [5.532, 1.963, 3.938], [6.861, 4.738, 9.665], [0.061, 2.233, 13.522], [5.895, 13.369, 13.296], [3.747, 2.665, 9.516], [10.191, 1.843, 6.513], [12.789, 4.665, 7.473], [4.872, 6.853, 12.334], [4.9, 2.458, 0.519], [7.617, 7.74, 0.796], [6.702, 0.808, 7.735], [2.544, 5.037, 0.946], [10.835, 12.244, 8.182], [12.497, 6.115, 1.116], [7.773, 9.055, 7.669], [10.693, 12.651, 4.48], [9.769, 5.488, 9.525], [5.662, 11.808, 5.923], [13.247, 12.721, 13.36], [11.03, 0.183, 1.577], [11.047, 8.852, 2.853], [11.496, 2.307, 9.903], [0.323, 0.25, 4.781], [11.823, 8.337, 8.334], [9.101, 3.061, 3.129], [2.624, 11.38, 13.955], [0.334, 10.6, 7.158], [1.354, 14.019, 8.268]]}}, "structure_relaxed_by_dft": {"cubic_cell_side_angstrom": 14.086, "positions_angstrom": {"As": [[2.768, 13.72, 13.943], [3.944, 11.978, 7.65], [1.613, 10.7, 9.292], [2.397, 8.257, 9.454], [6.152, 0.555, 1.299], [2.675, 3.52, 11.513], [4.266, 7.986, 2.105], [9.381, 9.784, 5.943], [11.887, 12.063, 1.054], [4.808, 11.255, 1.365], [10.652, 1.85, 12.049], [12.606, 10.283, 4.297], [1.878, 7.467, 1.548], [9.553, 13.72, 9.603], [12.711, 5.121, 5.043], [7.981, 2.184, 5.078], [7.475, 12.829, 8.508], [8.628, 6.844, 12.708], [9.267, 5.506, 3.376], [0.482, 0.218, 0.752], [8.356, 12.847, 13.355], [6.555, 3.467, 11.681], [0.987, 1.729, 11.373], [4.57, 10.437, 10.844], [6.846, 7.686, 11.158], [5.494, 3.74, 2.311], [3.133, 4.408, 2.764], [7.759, 4.682, 13.47], [1.763, 9.273, 5.995], [8.957, 1.856, 8.489], [0.556, 2.137, 3.879], [6.034, 9.454, 5.949], [4.627, 4.845, 8.824], [0.53, 3.04, 7.623], [9.137, 13.578, 2.758], [9.183, 12.242, 6.259], [10.26, 7.757, 10.151], [12.073, 7.41, 11.923], [6.45, 9.793, 12.428], [7.453, 4.37, 6.328], [13.521, 0.825, 7.165], [5.909, 6.079, 0.268], [12.783, 8.555, 1.26], [11.906, 4.651, 10.491], [13.611, 8.319, 10.167], [14.02, 5.879, 13.387]], "Se": [[11.362, 9.145, 13.392], [3.494, 6.528, 3.904], [13.894, 10.57, 10.88], [4.734, 8.968, 8.936], [8.452, 11.643, 1.366], [4.624, 13.314, 2.623], [11.082, 4.113, 12.742], [12.374, 2.975, 3.985], [5.086, 3.985, 6.575], [10.406, 5.684, 5.487], [8.215, 1.657, 11.747], [5.211, 12.573, 9.848], [7.168, 5.888, 4.454], [13.749, 11.508, 2.51], [7.679, 9.802, 4.203], [8.354, 11.069, 11.715], [0.911, 4.926, 10.745], [3.213, 0.038, 6.957], [1.78, 7.275, 7.406], [0.089, 8.41, 4.471], [1.094, 8.008, 13.325], [1.784, 3.294, 5.608], [2.137, 13.691, 11.64], [3.921, 10.031, 3.336], [5.34, 2.086, 3.955], [6.915, 4.727, 9.671], [0.281, 2.267, 13.667], [5.976, 13.34, 13.296], [3.722, 2.748, 9.468], [10.125, 1.763, 6.435], [12.938, 4.733, 7.441], [4.878, 6.887, 12.286], [4.796, 2.337, 0.392], [7.664, 7.667, 0.708], [6.679, 0.876, 7.884], [2.485, 5.326, 0.579], [10.805, 12.385, 8.037], [12.543, 6.201, 1.318], [7.784, 9.061, 7.607], [10.652, 12.646, 4.372], [9.8, 5.503, 9.578], [5.702, 11.886, 6.038], [13.355, 12.81, 13.403], [11.045, 0.237, 1.499], [11.087, 8.981, 2.961], [11.579, 2.327, 9.833], [0.093, 0.081, 5.004], [11.919, 8.322, 8.477], [8.982, 3.084, 3.095], [2.724, 11.325, 0.084], [0.28, 10.647, 7.274], [1.368, 0.002, 8.442]]}}, "run_times": ["melt and quench on a learned NEP in LAMMPS, and an anneal on PET-MAD-S 1.6, 6 runs (98 to 102 atoms): 699 to 1,343 s each on 4 vCPUs (AMD EPYC, Intel Xeon).", "r²SCAN+rVV10 relaxation in VASP, 6 runs (98 to 102 atoms): 625 to 914 s each on 16 vCPUs (AMD EPYC, Intel Xeon).", "r²SCAN response to a field in VASP, 4 runs (98 to 102 atoms): 1,065 to 1,779 s each on 16 vCPUs (AMD EPYC, Intel Xeon).", "r²SCAN+rVV10 force constants in VASP, 4 runs (98 to 102 atoms): 441 to 704 s each on 16 vCPUs (AMD EPYC).", "r²SCAN+rVV10 elastic constants in VASP, 6 runs (98 to 102 atoms): 592 to 1,325 s each on 16 vCPUs (AMD EPYC, Intel Xeon).", "HSE06 levels in VASP, 4 runs (98 to 102 atoms): 174 to 189 s each on 16 vCPUs (AMD EPYC, Intel Xeon).", "r²SCAN optical spectrum in VASP, 4 runs (98 to 102 atoms): 357 to 457 s each on 16 vCPUs (Intel Xeon)."]}